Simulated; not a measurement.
{"formula": "GaTaO4", "space_group": "P2/c", "property": "point defect", "of": {"defect": "interstitial Ta"}, "method": {"name": "HSE06 supercell at one k-point, with the atoms relaxed from where r²SCAN left them after a search in PBEsol, and corrected for its size, with r²SCAN's changes of energy in a larger supercell of 192 atoms", "program": "VASP 6.6.1, with our DFT code for the band gap and the permittivities, and pydefect 0.10.1 for the correction", "known_error": "This sort of defect wasn't checked systematically, but donors' levels deeper than 0.1 eV were 0.3 eV from measured ones on average, and anion vacancies' 0.5 eV; those tests had no larger supercell and no relaxation in the hybrid."}, "notes": ["Charges from +5 to −3 were calculated, in a supercell of 96 atoms whose images lie 10.7 Å apart. There, at one mean-value k-point, away from Γ, VASP relaxed 49 defect structures with PBEsol, and then, with r²SCAN, the best at each charge that the defect held. A relaxation stops, often at its first step in the second functional, once it is predicted to gain under 4 meV more in the first or 8 meV in the second, and that gain is counted. One that runs out of steps may have up to 50 meV left. The size correction (after Kumagai and Oba) uses a static permittivity of 19 to 26 by axis.", "The remaining notes are on the crystal's structure and ground state.", "In a wide-gap oxide of Ti, V, Nb, Ta, Mo or W, the gap in r²SCAN is typically 0 to 15% below the measured edge of absorption, by our tests."], "caution": "Some of these results are doubtful; see the notes after them.", "values": {"host_band_gap_eV": 5.18, "stable_charges": null, "transition_levels": [{"charges": "+5/+4", "above_valence_band_eV": 3.77, "below_conduction_band_eV": 1.42}, {"charges": "+4/+2", "above_valence_band_eV": null, "below_conduction_band_eV": null}, {"charges": "+2/+1", "above_valence_band_eV": 3.98, "below_conduction_band_eV": 1.2}, {"charges": "+1/0", "above_valence_band_eV": 4.24, "below_conduction_band_eV": 0.94}, {"charges": "0/-1", "above_valence_band_eV": 4.43, "below_conduction_band_eV": 0.75}, {"charges": "-1/-2", "above_valence_band_eV": 4.95, "below_conduction_band_eV": 0.23}]}, "structure": {"cell": {"a": 4.595, "b": 5.574, "c": 4.966, "beta": 90.53}, "sites": [["Ga", "2e", 0, 0.1617, 0.25], ["Ta", "2f", 0.5, 0.6797, 0.25], ["O", "4g", 0.229, 0.1139, 0.9206], ["O", "4g", 0.2718, 0.386, 0.4194]], "relaxed_in": "r²SCAN", "starting_structure": "a calculated one from the Materials Cloud three-dimensional crystals database, as copied in the data set Massive Atomic Diversity"}, "ground_state": {"method": "r²SCAN", "program": "our DFT code", "energy_above_hull_meV_per_atom": 0, "magnetic_order": "none"}, "notes_on_the_results": {"notes": ["VASP then relaxed the perfect cell and nine of the defect's structures in HSE06, on the same lattice. The perfect cell's atoms moved by up to 0.01 Å, which gained 0.06 eV, and the defect's structures were given the same moves beforehand. The valence-band top is the perfect cell's highest level, moved by r²SCAN's step from its k-point to the true top. The gap of 5.18 eV is HSE06's by our DFT code on r²SCAN's structure, plus the 0.04 eV by which relaxing widened it at the cell's k-point. These values leave out spin–orbit coupling, which hardly changes the ground state's gap.", "At a charge of +3 it was run only without spin, between two states that have spin. So a lower state there may have been missed, and the level that skips it isn't settled.", "With r²SCAN, VASP also relaxed the states that are stable or nearly so in a larger supercell, of 192 atoms whose images lie 13.5 Å apart, and corrected them likewise. That changed their energies by +0.33 eV at +5, +0.19 eV at +4, −0.04 eV at +3, −0.08 eV at +2, −0.08 eV at +1, −0.13 eV at 0, −0.17 eV at −1, −0.19 eV at −2 and −0.26 eV at −3. HSE06 wasn't run in that cell, and its energies at those charges are given the same changes. A still larger cell might move a level by up to as much again, either way.", "As the Fermi level rises through the gap, the defect's charge seems to go from +5 to +4, then +2, then +1, then 0, then −1, then −2. (+5/+4) lies 3.77 eV above the valence-band top and 1.42 eV below the conduction-band bottom. (+4/+2) isn't settled, and came out 3.91 eV above the valence-band top and 1.27 eV below the conduction-band bottom. It takes more than one electron at once (negative U), and there the charge +3 lies 0.15 eV higher. (+2/+1) lies 3.98 eV above the valence-band top and 1.20 eV below the conduction-band bottom. (+1/0) lies 4.24 eV above the valence-band top and 0.94 eV below the conduction-band bottom. (0/−1) lies 4.43 eV above the valence-band top and 0.75 eV below the conduction-band bottom. (−1/−2) lies 4.95 eV above the valence-band top and 0.23 eV below the conduction-band bottom.", "Counting from the valence-band top, the study from r²SCAN's energies, in HSE06's gap of 5.14 eV on r²SCAN's structure, has (+5/+4) at 3.75 eV; (+4/+2) at 3.93 eV; (+2/+1) at 3.98 eV; (+1/0) at 4.15 eV; (0/−1) at 4.38 eV; (−1/−2) at 4.94 eV.", "At a charge of +2, with one unpaired electron and 72% of the atoms' spin on two Ta, it has 6 O at 1.98 to 2.12 Å. At a charge of +4, with one unpaired electron and 67% of the atoms' spin on one Ta, it has 6 O at 1.97 to 2.11 Å, and one Ga atom has moved 2.5 Å away from it. At a charge of +1, it has 6 O at 2.02 to 2.18 Å. At a charge of +5, it has 6 O at 1.91 to 2.06 Å, and one Ga atom has moved 2.5 Å away from it. At a charge of 0, with one unpaired electron and 64% of the atoms' spin on two Ta, it has 6 O at 2.09 to 2.16 Å and 1 Ga at 2.48 Å.", "At a charge of −3 it can rearrange, but the best such structure that was found misses being stable by 0.02 eV where it comes nearest: it has 6 O at 2.11 to 2.15 Å.", "The defect's own relaxation in HSE06 gained 0.05 eV at +5, 0.04 eV at +4, 0.03 eV at +3, 0.02 eV at +2, 0.05 eV at +1, 0.05 eV at 0, 0.05 eV at −1, 0.03 eV at −2 and 0.06 eV at −3.", "The following capture's numbers are only for information, and aren't settled, since one of its two states isn't counted as stable. At a charge of +2 the defect can capture a hole from the valence-band top, which frees 3.76 eV. The atoms then rearrange, by 45.9 amu^½ Å in mass-weighted distance, and give 0.99 eV to phonons, so the emission peaks at 2.77 eV. Of that relaxation, 0.31 eV is the correction for the cell's size, mostly for the ions' polarisation beyond it. The motion and its forces are only those within the cell. An atom moves by 1.5 Å or more, so that distance is too long if a like site lies nearer. By the forces that set off that motion, the phonons' mean energy is 60 meV, and so the Huang–Rhys factor is 16. That makes the band 0.58 eV wide at half its height in the cold, and 0.64 eV at 300 K. The two states' parabolas cross 1.9 eV up, which is the classical barrier to capture without light. Any error in HSE06's gap passes into these energies. This capture is at the level (+3/+2), 3.76 eV above the valence-band top and 1.42 eV below the conduction-band bottom. That isn't among the levels above, since the state at a charge of +3 misses being stable by 0.15 eV where it comes nearest. In that state, it has 6 O at 2.02 Å.", "Where Ta has a partly filled d or f shell, its levels are less sure, since its starting structures and spins come from semilocal functionals, and a hybrid too can misplace such a shell. That near the conduction-band bottom, and at so high a charge, (−1/−2) may not lie in the gap at all, given the error of the correction for the cell's size. At a charge of +5 the correction for the cell's size is 2.7 eV. It takes the charge as a point, and hasn't been tested here at so high a charge, so what rests on that state is less sure than usual.", "Each charge's spin was chosen at a k-point that splits degenerate levels, and in PBEsol unless another came close there, so a higher one may be the true one. Only its likeliest places were calculated, so a lower one may have been missed. At a charge of +4 and +5 it has pushed one Ga so far that it may have taken that atom's site, and left that atom as the interstitial. The two may then cost less apart. Only the nearest neighbours are listed, so longer bonds may be left out.", "In r²SCAN another spin lay about as low at a charge of +1. The hybrid may not have been run with that spin, so such a charge may be more stable than it seems here.", "The charge 0 is stable by only 0.09 eV, which is within this method's error, so it may not be stable at all. In the study in r²SCAN, the last electron at a charge of −2 is bound hardly more deeply, if at all, than one that traps itself in the perfect crystal, which gains 0.27 eV with its self-interaction avoided. So it may belong or pass to the host, and that charge may not be stable. In such a compound of Ta, HSE06's gap may be too wide as well as too narrow, and the levels' depths err with it."]}, "run_times": {"this_property": ["Our DFT code, r²SCAN single point (12 atoms, 72 k-points): 7 s on 4 vCPUs (Intel Xeon 6975P-C).", "Our DFT code, HSE06 single point with band energies (12 atoms, 48 k-points, bands at 11 k-points): 92 s on 16 vCPUs (AMD EPYC).", "Our DFT code, r²SCAN single point with band energies (12 atoms, 160 k-points, bands at 4 k-points): 10 s on 4 vCPUs (AMD EPYC).", "Our DFT code, r²SCAN DFPT Γ-point phonons, permittivity and Born charges with their ground state (12 atoms, 72 k-points, further k-points of its own for the field's response): 22 s on 16 vCPUs (AMD EPYC).", "pydefect, finite-size charge corrections, 73 runs: 2 to 3 s each on 4 vCPUs, summing to 2.8 min.", "Its runs, timed or not, include those on the perfect crystal, and the semilocal search for the defect's structures."]}}